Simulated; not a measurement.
{"formula": "C10H12N4O5", "space_group": "P-1", "property": "refractive index and optical absorption", "method": {"name": "r²SCAN+rVV10 by independent particles, moved to HSE06's gap, without excitons, local fields, phonons or spin–orbit coupling", "program": "dft", "known_error": "In our tests on three crystals of molecules or rare-gas atoms the refractive index was 6 to 9% too high, partly because their relaxed cells are denser than the measured ones."}, "notes": ["Local fields, which are strong in a molecule or a molecular ion, would lower the index most along its bonds, and can halve the birefringence, though they hardly changed a carbonate's.", "The onsets rest on HSE06's gap, which is too narrow in such crystals, and leave out excitons, which lower a real edge and so take back much of that error, or reverse it. In our two tests, that gap lay 0.3 and 0.4 eV above the measured edge of absorption.", "Coordinates of k are in the reciprocal axes of the conventional cell.", "The remaining notes are on the crystal's structure and ground state.", "In a crystal of molecules, the gap in r²SCAN+rVV10 was typically 35 to 45% narrower than by G₀W₀ in our tests."], "structure": {"cell": {"a": 7.131, "b": 8.728, "c": 9.603, "alpha": 113.54, "beta": 103.16, "gamma": 91.91}, "sites": [["C", "2i", 0.017, 0.2731, 0.424], ["C", "2i", 0.0163, 0.7838, 0.7351], ["C", "2i", 0.2021, 0.471, 0.8697], ["C", "2i", 0.2181, 0.9427, 0.6878], ["C", "2i", 0.246, 0.8697, 0.2054], ["C", "2i", 0.336, 0.2419, 0.7643], ["C", "2i", 0.3557, 0.5157, 0.8253], ["C", "2i", 0.3831, 0.0653, 0.7079], ["C", "2i", 0.4031, 0.1279, 0.2072], ["C", "2i", 0.4282, 0.9447, 0.1806], ["H", "2i", 0.0517, 0.2557, 0.1934], ["H", "2i", 0.1164, 0.3771, 0.5186], ["H", "2i", 0.0852, 0.2354, 0.8562], ["H", "2i", 0.1004, 0.5459, 0.9242], ["H", "2i", 0.135, 0.8171, 0.444], ["H", "2i", 0.2184, 0.9983, 0.9225], ["H", "2i", 0.3568, 0.4275, 0.3565], ["H", "2i", 0.3665, 0.6132, 0.4755], ["H", "2i", 0.4172, 0.6344, 0.8334], ["H", "2i", 0.409, 0.0302, 0.5918], ["H", "2i", 0.4309, 0.8755, 0.0584], ["H", "2i", 0.448, 0.6279, 0.2889], ["O", "2i", 0.0948, 0.8239, 0.0931], ["O", "2i", 0.2616, 0.8636, 0.3355], ["O", "2i", 0.3042, 0.5334, 0.3677], ["O", "2i", 0.3227, 0.1531, 0.0889], ["O", "2i", 0.4615, 0.2405, 0.3452], ["N", "2i", 0.1091, 0.8284, 0.5498], ["N", "2i", 0.1631, 0.9175, 0.8017], ["N", "2i", 0.193, 0.301, 0.8313], ["N", "2i", 0.4363, 0.3717, 0.7604]], "relaxed_in": "r²SCAN+rVV10", "starting_structure": "a measured one from the Crystallography Open Database"}, "values": {"refractive_index_at_long_wavelengths": 1.7, "electronic_permittivity": 2.91, "refractive_index_at_589_nm": 1.73, "refractive_index_at_589_nm_by_polarisation": {"at 37° from a": 1.65, "nearly perpendicular to the ab plane": 1.75, "at 38° from b": 1.79}, "birefringence_at_long_wavelengths": 0.133, "birefringence_at_589_nm": 0.142, "abbe_number": 39, "onset_of_direct_absorption_at_1_per_μm_eV": 5.61, "onset_above_band_gap_eV": 0.01, "onset_of_direct_absorption_at_10_per_μm_eV": 5.65, "direct_absorption_at_589_nm_per_μm": 0, "efficiency_of_an_ideal_solar_cell_0.5_μm_thick_by_direct_absorption_percent": 0.0}, "ground_state": {"method": "r²SCAN+rVV10", "program": "dft", "energy_above_hull_meV_per_atom": 159, "magnetic_order": "none"}, "notes_on_the_results": {"notes": ["Every transition is moved up by 0.97 eV, which makes the least direct gap 5.61 eV, as in HSE06. That is also its band gap, to within 0.02 eV.", "The transition across r²SCAN+rVV10's least direct gap, at a point near k = (0.4, 0.51, −0.4), is weak: its Kane energy 2|p|²/m is 0.11 eV, as a mean over polarisations. The first transition at that point whose mean Kane energy is 1 eV or more lies 0.54 eV higher. But absorption is strong just above that gap, so the transition across the least direct gap doesn't describe the edge.", "Some polarisation reaches 1 per μm at 5.61 eV, and at 5.72 eV all of them do, a spread of 0.11 eV. The first polarisation lies at 35° from b and the last at 19° from c, 85° apart.", "Up to 13 eV, the mean ε₂, smoothed by 0.1 eV, has peaks of 2.9 at 6.1 eV, 2.5 at 7.0 eV, 2.7 at 8.4 eV and 1.9 at 9.1 eV.", "The remaining notes are on the crystal's structure and ground state.", "Its volume ends 5% smaller than in the measured structure from which it began. The calculation leaves out thermal and zero-point expansion."]}, "run_times": {"this_property": ["HSE06 single point with band energies (62 atoms, 12 k-points, bands at 8 k-points): 44 s on 16 vCPUs (Intel Xeon).", "r²SCAN+rVV10 single point with independent-particle optics (62 atoms, 36 k-points, 239 bands, k·p interpolation between the k-points): 53 s on 16 vCPUs (Intel Xeon).", "r²SCAN+rVV10 single point with independent-particle optics (62 atoms, 36 k-points, 1 k-point for the optics, 96 empty bands): 21 s on 16 vCPUs (AMD EPYC).", "Together these used 31 vCPU-minutes."]}}